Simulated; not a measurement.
{"formula": "Ni2FeTaO6", "space_group": "R3", "property": "phonon spectrum", "method": {"name": "harmonic phonons by finite displacements in r²SCAN+U", "program": "The DFT code for the forces and phonopy 4.13 for the interpolation, with our own scripts for the force constants and sums", "known_error": "In our tests of r²SCAN on magnetic insulators, mostly with a U, the highest optical frequency at Γ, without any longitudinal shift, was typically 1% from the measured one and at worst 35% (17 crystals), and the entropy, which lacks the spins' part, up to 22% too low (4)."}, "notes": ["The force constants are from frozen waves at 4 distinct wavevectors, on a superlattice that is at least 10 Å across.", "The LO–TO splitting is from Born charges and ε∞ found by perturbation theory with PBEsol+U, on the crystal as relaxed in PBEsol+U, with a U of 3.5 eV on Fe and 6.2 eV on Ni, so the longitudinal modes and the highest frequency are less sure than the rest.", "The optical frequencies at Γ are without the shift of the longitudinal modes.", "The sums over the modes are given whether or not the crystal survives to each temperature, and leave out anharmonicity, thermal expansion and the spins' part.", "An instability between the calculated wavevectors could be missed, as could a weak one to a uniform strain.", "The Debye temperature is that of a Debye spectrum with the same mean frequency, and can lie far from the usual one, which rests on the sound waves.", "The dispersion's lines are in the reciprocal axes of the conventional cell, and run from Γ up to the wave that doubles the primitive cell. A point with * is interpolated, which is least sure for the lowest branches, and can make a real mode imaginary. At ζ = 0 the longitudinal modes have their shift for that direction.", "Wavevectors q are in the reciprocal axes of the conventional cell.", "The values leave out spin–orbit coupling.", "The remaining notes are on the crystal's structure and ground state.", "In our tests on oxides, the gap in r²SCAN with a U missed measured ones by 0.5 eV on average, and was about as often too wide as too narrow.", "r²SCAN+U can choose the wrong magnetic order, or give one to a crystal that really has none."], "structure": {"cell": {"a": 5.096, "c": 13.963}, "sites": [["Ni", "3a", 0, 0, 0], ["Ni", "3a", 0, 0, 0.4995], ["Fe", "3a", 0, 0, 0.7064], ["Ta", "3a", 0, 0, 0.2026], ["O", "9b", 0.032, 0.347, 0.2675], ["O", "9b", 0.0367, 0.6797, 0.769]], "relaxed_in": "r²SCAN+U (U = 2.4 eV on Ni and 2.5 eV on Fe)", "starting_structure": "a calculated one from the Alexandria database"}, "values": {"has_imaginary_modes": false, "highest_frequency_cm-1": 786, "optical_frequencies_at_gamma_cm-1": [159, 178, 178, 202, 220, 220, 255, 255, 284, 289, 289, 311, 324, 324, 386, 386, 397, 438, 444, 444, 533, 563, 565, 565, 613, 613, 779], "highest_longitudinal_frequency_at_gamma_cm-1": 786, "frequencies_at_zone_boundary_cm-1": {"q = (0, 1/2, 1)": [98, 106, 120, 154, 164, 177, 183, 195, 231, 234, 268, 286, 291, 325, 327, 334, 353, 363, 398, 424, 442, 446, 482, 499, 547, 560, 579, 640, 714, 767], "q = (0, 0, 3/2)": [100, 100, 138, 138, 147, 182, 209, 229, 229, 251, 262, 262, 301, 301, 336, 336, 358, 387, 387, 390, 437, 437, 493, 537, 557, 557, 616, 616, 702, 782], "q = (1/2, 0, 1/2)": [103, 108, 132, 142, 157, 176, 216, 231, 234, 245, 263, 267, 284, 292, 303, 337, 361, 383, 391, 409, 424, 456, 470, 501, 544, 589, 599, 649, 709, 773]}, "dispersion_cm-1": {"(ζ, 0, 0)": {"ζ = 0": [0, 0, 0, 159, 178, 189, 202, 220, 225, 255, 262, 284, 289, 291, 311, 324, 348, 386, 397, 418, 438, 444, 512, 533, 563, 565, 589, 613, 712, 779], "ζ = 3/4*": [89, 101, 131, 159, 162, 177, 195, 209, 225, 254, 264, 272, 301, 305, 316, 339, 361, 369, 392, 418, 433, 449, 483, 514, 547, 574, 593, 630, 712, 774], "ζ = 3/2": [98, 106, 120, 154, 164, 177, 183, 195, 231, 234, 268, 286, 291, 325, 327, 334, 353, 363, 398, 424, 442, 446, 482, 499, 547, 560, 579, 640, 714, 767]}, "(ζ, ζ, 0)": {"ζ = 0": [0, 0, 0, 159, 178, 189, 202, 220, 225, 255, 262, 284, 289, 291, 311, 324, 348, 386, 397, 418, 438, 444, 512, 533, 563, 565, 589, 613, 712, 779], "ζ = 1/3*": [105, 117, 121, 148, 154, 173, 184, 208, 238, 254, 264, 277, 288, 305, 319, 345, 356, 385, 389, 416, 425, 451, 476, 483, 547, 569, 595, 652, 710, 770], "ζ = 1/2": [98, 106, 120, 154, 164, 177, 183, 195, 231, 234, 268, 286, 291, 325, 327, 334, 353, 363, 398, 424, 442, 446, 482, 499, 547, 560, 579, 640, 714, 767]}, "(0, 0, ζ)": {"ζ = 0": [0, 0, 0, 161, 178, 178, 213, 220, 220, 255, 255, 289, 289, 303, 324, 324, 375, 386, 386, 407, 444, 444, 459, 539, 565, 565, 613, 613, 685, 786], "ζ = 3/4*": [60, 61, 112, 158, 163, 171, 207, 210, 233, 260, 264, 282, 287, 297, 324, 339, 365, 382, 389, 399, 438, 444, 477, 538, 560, 561, 615, 615, 693, 785], "ζ = 3/2": [100, 100, 138, 138, 147, 182, 209, 229, 229, 251, 262, 262, 301, 301, 336, 336, 358, 387, 387, 390, 437, 437, 493, 537, 557, 557, 616, 616, 702, 782]}}, "density_of_states": {"bin_width_cm-1": 40, "percent_of_modes": [0, 1, 6, 8, 8, 7, 9, 10, 7, 8, 6, 5, 5, 4, 6, 2, 2, 3, 0, 3]}, "mean_frequency_cm-1": 357, "mean_frequency_by_element_cm-1": {"Ni": 222, "Fe": 246, "Ta": 170, "O": 452}, "debye_temperature_of_the_mean_frequency_K": 686, "widest_gap_cm-1": 50, "branch_groups": [{"branches": 28, "range_cm-1": [0, 653], "kinetic_energy_percent": {"O": 57, "Ni": 21, "Fe": 11, "Ta": 11}}, {"branches": 1, "range_cm-1": [685, 717], "kinetic_energy_percent": {"O": 93}}, {"branches": 1, "range_cm-1": [767, 786], "kinetic_energy_percent": {"O": 98}}], "zero_point_energy_meV_per_atom": 66.5, "vibrational_free_energy_meV_per_atom": {"50 K": 66, "100 K": 65, "200 K": 57, "298 K": 42, "600 K": -41, "1000 K": -206}, "vibrational_entropy_J_per_K_mol_atoms": {"50 K": 0.8, "100 K": 3.8, "200 K": 11.5, "298 K": 18.3, "600 K": 33.4, "1000 K": 45.5}, "isochoric_heat_capacity_J_per_K_mol_atoms": {"50 K": 2.1, "100 K": 7.2, "200 K": 15.1, "298 K": 19.2, "600 K": 23.2, "1000 K": 24.3}, "isochoric_specific_heat_at_298_K_J_per_g_K": 0.426, "mean_on_site_force_constant_N_per_m": {"Ni": 194, "Fe": 238, "Ta": 471, "O": 216}, "rms_displacement_along_one_axis_at_298_K_Å": {"Ni": 0.066, "Fe": 0.064, "Ta": 0.056, "O": 0.071}, "rms_displacement_along_one_axis_at_0_K_Å": {"Ni": 0.039, "Fe": 0.038, "Ta": 0.027, "O": 0.053}, "rms_displacement_by_axis_at_298_K_Å": {"Ni": {"c": 0.068, "perpendicular to c": 0.064}, "Fe": {"c": 0.066, "perpendicular to c": 0.063}, "Ta": {"c": 0.056, "perpendicular to c": 0.056}, "O": {"c": 0.074, "perpendicular to c": 0.07}}}, "ground_state": {"method": "r²SCAN+U", "program": "dft", "energy_above_hull_meV_per_atom": 32, "magnetic_order": "antiferromagnetic"}, "notes_on_the_results": {"notes": ["The zone's boundary is listed only where a wave doubles the cell. The softest mode there has 67% of its kinetic energy on Ta and 14% on Ni. Ta moves furthest.", "The forces are those of its calculated antiferromagnetic order at 0 K."]}, "run_times": {"this_property": ["r²SCAN+U single point, 93 runs (spin-polarised): from 11 s (20 atoms, 100 k-points) to 48 s (40 atoms, 50 k-points) on 16 vCPUs (AMD EPYC), summing to 53 min.", "PBEsol+U single point (20 atoms, 49 k-points, spin-polarised): 14 s on 4 vCPUs (AMD EPYC).", "PBEsol+U single point (20 atoms, 242 k-points, spin-polarised): 14 s on 16 vCPUs (AMD EPYC).", "PBEsol+U relaxation (20 atoms, 49 k-points, spin-polarised, 5 steps): 8 s on 16 vCPUs (AMD EPYC).", "PBEsol+U single point with band energies, 3 runs (20 atoms, 242 k-points, spin-polarised): from 15 s (bands at 15 k-points) to 21 s (bands at 48 k-points) on 16 vCPUs (AMD EPYC), summing to 53 s.", "PBEsol+U DFPT permittivity and Born charges with their ground state (20 atoms, 81 k-points, further k-points of its own for the field's response, spin-polarised): 37 s on 16 vCPUs (AMD EPYC).", "phonopy, phonon spectrum and thermal properties from given force constants (10 atoms): 6 s on 4 vCPUs (AMD EPYC).", "phonopy, phonon density of states from given force constants (10 atoms): 4 s on 4 vCPUs (AMD EPYC).", "phonopy, phonon dispersion from given force constants (10 atoms): 2 s on 4 vCPUs (AMD EPYC).", "Together these used 15 vCPU-hours."]}}